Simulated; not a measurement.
{"film": "amorphous MgAl₂O₄", "guest": "Ru", "method": "Plane-wave PAW DFT in our DFT code, at Γ, in fixed periodic cells with one added atom of the guest. Many starts were proposed by a learned potential, and r²SCAN found every structure here, with a cutoff of 330 eV, coarse grids and a held total spin. Energies are single points at those structures, with a free spin and the program's search for lower electronic states, in r²SCAN, r²SCAN+rVV10 and PBEsol at 570 eV, and in HSE06 and DD-PBE0 at 510 eV. (The cutoffs are smooth, and the program's warnings quote their upper ends, 10% higher.) Another method may prefer another site, spin or path than r²SCAN's. DD-PBE0 is PBE0 with 1/ε∞ of exact exchange, here 0.36. A full shell with a wide gap was tested for a magnetic state only in r²SCAN. There is no spin–orbit coupling, and no thermal or zero-point term. A cell's highest filled and lowest empty Kohn–Sham levels are given where they lie at the guest, shifted for its images, which can put them outside the gap.", "cells": "The film is modelled by 6 periodic cells, with no surface, which were chosen from 8 for a low energy and a wide gap. First the learned potential PET-MAD-S 1.6 quenched them from the melt at a median rate of about 60 K/ps, with springs to keep hot anions from pairing. r²SCAN, in an earlier build of our DFT code, then aged each by keeping whichever of over 100 local disturbances lowered it, and r²SCAN+rVV10 relaxed it to zero stress. This record uses 2 of them.", "check_against_measurements": "We found no measured energy of solution or charge level to check these against. Ten ions' bonds in silica, two silicate glasses and As₂Se₃ were a mean of 3.7% from those in X-ray absorption, and mostly too long, which missed our mark of 3%. The measured ions have compensating charges nearby, which these lack, and six are in a glass of another composition.", "known_errors": "Cells scatter by a median 0.14 eV, and in 10 trials another seed's first search moved the stablest energy by a mean of 0.15 eV (each about 6% of a typical one), and at worst by 0.65 eV. In cells four times as large, 9 energies at charge +1 moved by a mean of 0.02 eV (about 1%), 16 at +2 by 0.10 eV (2%), and 10 at higher charges by 0.25 eV (5%), and at worst by 0.53 eV. About a tenth of charged sites have a potential that is centred away from the guest, and can be further off. VASP's r²SCAN, at the same structures, differed from 21 energies of solution by a mean of 0.04 eV (1.5%). A search twice as hard found a site over 0.1 eV lower for 16 of 81 charges, and ended that much higher for 3. Real films have rarer and deeper sites, and other defects, than a few small cells do, and their density may differ.", "film_alone": {"atoms_in_a_cell": {"Al": 30, "Mg": 15, "O": 60}, "density_g_per_cm3": 3.11, "r²SCAN_permittivity_at_Γ_as_a_median_of_three_cells": {"static": 8.49, "optical": 2.79}, "gap_at_Γ_eV": {"r²SCAN": 4.29, "r²SCAN+rVV10": 4.22, "PBEsol": 3.54, "HSE06": 5.33, "DD-PBE0": 7.17}}, "definitions": "An energy of solution is that of moving one atom from its own crystal (hcp Ru, relaxed in each semilocal method on a dense mesh), or from the vacuum, to the lowest site found in a cell. Any electrons go to or from the middle of that method's gap. A real contact sets another Fermi level, and each eV higher adds the charge × 1 eV, so a negative energy needn't mean that the metal dissolves. A charge is the whole cell's, and needn't be the guest's oxidation state. Its images are corrected by Kumagai and Oba's scheme. Charges from −1 to +4 were tried. A learned potential relaxed over 100 starts in a cell, in its voids and its bonds, and at each charge r²SCAN relaxed the lowest few and some others. In cell 1 r²SCAN also started from low sites found there for Co, Ti and W. In cell 2 r²SCAN also started from low sites found there for W, Mo and Zn. The guest replaces no atom, so a slow reaction with the film could end lower. A charge has values only if r²SCAN leaves no loose electron, hole or spin in the film in at least half of the cells, though the film's own bonds may take up or give a pair of electrons. A level under 0 or over the gap lies in a band. Two of the film's atoms count as bonded up to 0.33 Å over their covalent radii's sum, unless both are Si, Ge, B or P and they share two or more N, O or C neighbours. A bond is listed as broken or made only if their distance also changes by over 0.5 Å, and a metal's contacts with metals, Si or Ge aren't listed.", "stablest_charge_at_mid-gap": {"r²SCAN": "+1", "r²SCAN+rVV10": "+1", "PBEsol": "+2", "HSE06": "+2", "DD-PBE0": "+2"}, "its_mean_energy_of_solution_eV": {"from_its_crystal": {"r²SCAN": 4.07, "r²SCAN+rVV10": 3.98, "PBEsol": 4.24}, "from_the_free_atom": {"r²SCAN": -2.2, "r²SCAN+rVV10": -2.69, "PBEsol": -3.53, "HSE06": -2.21, "DD-PBE0": -2.4}}, "references'_moments_μB": {"the_free_atom": 4.0}, "mean_charge_levels_over_the_valence_edge_eV": {"r²SCAN": {"+4/+3": 0.41, "+3/+2": 1.62, "+2/+1": 2.04, "+1/0": 2.42, "0/−1": 3.64}, "r²SCAN+rVV10": {"+4/+3": 0.41, "+3/+2": 1.63, "+2/+1": 2.05, "+1/0": 2.43, "0/−1": 3.62}, "PBEsol": {"+4/+3": 0.38, "+3/+2": 1.66, "+2/0": 1.82, "0/−1": 3.33}, "HSE06": {"+4/+3": 1.02, "+3/+2": 2.37, "+2/+1": 2.88, "+1/0": 3.22, "0/−1": 4.62}, "DD-PBE0": {"+4/+3": 1.92, "+3/+2": 3.36, "+2/+1": 3.84, "+1/0": 4.55, "0/−1": 5.83}}, "methods_agree_on": {"the_stablest_charge": false, "the_sign_from_its_crystal": true, "the_sign_from_the_free_atom": true}, "by_charge": {"−1": {"mean_from_its_crystal_eV": {"r²SCAN": 5.85, "r²SCAN+rVV10": 5.82, "PBEsol": 5.9}, "mean_from_the_free_atom_eV": {"r²SCAN+rVV10": -0.85, "PBEsol": -1.87, "HSE06": 0.52, "DD-PBE0": 1.07}, "r²SCAN_lowest_sites": {"cell 1": {"charge_correction_in_that_eV": 0.19, "film's_bonds_changed": {"broken": {"Al–O": 1, "Mg–O": 1}, "made": {"Al–O": 2, "Mg–O": 2}}, "neighbours_Å": "O 2.13, O 2.19, O 2.38, Al 2.39, Al 2.48, Al 2.64", "guest's_Bader_charge_e": -0.89, "cell's_moment_μB": 1.0, "guest's_Hirshfeld_moment_μB": 0.75, "highest_filled_level": {"over_the_film's_valence_edge_eV": 3.0, "share_on_the_guest": 0.75}, "lowest_empty_level": {"over_the_film's_valence_edge_eV": 4.41, "share_on_the_guest": 0.49}, "atoms_within_3.6_Å_of_the_guest_xyz": "O -0.07 2.13 0.13; O 0.31 -2.08 0.60; O -0.55 -0.73 -2.20; Al 1.05 -1.01 1.89; Al 1.35 -0.89 -1.88; Al -2.14 -0.87 -1.28; Mg -1.55 1.93 -1.10; O 1.63 0.76 2.05; Al 0.49 2.06 1.77; Mg 1.57 2.01 -1.06; O -2.97 0.61 -0.58; O 1.63 0.77 -2.65; Al -1.14 -3.05 0.63; O -2.42 -2.35 -0.33; O 2.79 -1.66 -1.17; O 2.74 -1.49 1.71"}, "cell 2": {"from_its_crystal_eV": 5.47, "charge_correction_in_that_eV": 0.21, "film's_bonds_changed": {"made": {"Mg–O": 1}}, "neighbours_Å": "O 2.12, O 2.17, O 2.28, Al 2.35, O 2.53, Al 2.69", "guest's_Bader_charge_e": -0.83, "cell's_moment_μB": 1.0, "guest's_Hirshfeld_moment_μB": 0.72, "highest_filled_level": {"over_the_film's_valence_edge_eV": 3.02, "share_on_the_guest": 0.75}, "lowest_empty_level": {"over_the_film's_valence_edge_eV": 4.45, "share_on_the_guest": 0.51}, "atoms_within_3.6_Å_of_the_guest_xyz": "O 1.08 -0.89 -1.59; O -1.74 0.76 1.06; O -1.04 0.60 -1.94; Al 0.80 -2.20 -0.20; O 0.96 1.22 2.00; Al -0.55 2.01 1.57; Al 0.67 -0.47 2.56; Al -0.73 -1.20 -2.31; Mg 2.22 0.76 -1.45; Mg -2.64 0.73 -0.84; O -0.47 -2.83 -1.43; O -1.05 -1.22 2.85; Al -1.40 -2.51 1.66; O -2.63 -2.03 0.54; Al -0.20 1.69 -2.99; O -0.62 3.40 0.61; O 0.15 -3.30 1.23; Al -2.24 0.25 2.77; O 3.55 0.36 0.05; Mg 2.90 1.35 1.62"}}}, "0": {"mean_from_its_crystal_eV": {"r²SCAN": 4.35, "r²SCAN+rVV10": 4.31, "PBEsol": 4.34}, "mean_from_the_free_atom_eV": {"r²SCAN": -1.92, "r²SCAN+rVV10": -2.36, "PBEsol": -3.43, "HSE06": -1.44, "DD-PBE0": -1.18}, "r²SCAN_lowest_sites": {"cell 1": {"from_its_crystal_eV": 4.54, "film's_bonds_changed": {"broken": {"Al–O": 1, "Mg–O": 1}, "made": {"Al–O": 2, "Mg–O": 3}}, "neighbours_Å": "O 2.12, O 2.15, O 2.16, O 2.18, Al 2.39, Al 2.43", "guest's_Bader_charge_e": -0.3, "cell's_moment_μB": 0, "highest_filled_level": {"over_the_film's_valence_edge_eV": 2.18, "share_on_the_guest": 0.75}, "atoms_within_3.6_Å_of_the_guest_xyz": "O -0.22 2.11 0.01; O 1.21 0.59 1.68; O 0.07 -2.08 0.56; O -0.84 -0.48 -1.95; Al 1.20 -0.90 -1.86; Al 0.88 -1.24 1.90; Al 0.25 2.08 1.68; Mg 1.41 2.03 -1.15; Mg -1.71 1.85 -1.20; Al -2.46 -0.91 -1.31; O 1.42 0.74 -2.70; O -3.14 0.58 -0.57; O 2.63 -1.73 -1.26; O 2.56 -1.60 1.64; Al -1.35 -3.11 0.59; Mg 3.24 0.37 1.36; O -2.62 -2.36 -0.34"}, "cell 2": {"from_its_crystal_eV": 4.16, "film's_bonds_changed": {"made": {"Mg–O": 1}}, "neighbours_Å": "O 2.08, O 2.13, O 2.14, O 2.28, Al 2.46, Al 2.53", "guest's_Bader_charge_e": -0.24, "cell's_moment_μB": 0, "highest_filled_level": {"over_the_film's_valence_edge_eV": 2.29, "share_on_the_guest": 0.78}, "lowest_empty_level": {"over_the_film's_valence_edge_eV": 4.08, "share_on_the_guest": 0.39}, "atoms_within_3.6_Å_of_the_guest_xyz": "O -1.00 0.37 -1.79; O 1.13 -1.02 -1.50; O -1.72 0.63 1.11; O 0.92 0.76 1.94; Al 0.83 -2.31 -0.16; Al -0.51 1.83 1.67; Al -0.73 -1.40 -2.20; Mg 2.28 0.61 -1.39; Mg -2.66 0.54 -0.77; Al 0.73 -0.65 2.96; Al -0.18 1.53 -2.83; O -0.44 -2.98 -1.31; O -0.95 -1.34 2.90; O -0.54 3.25 0.76; O -2.57 -2.18 0.65; Al -1.37 -2.69 1.79; O 3.56 0.18 0.17; Mg 2.92 1.14 1.72; Al -2.19 0.09 2.85"}}}, "+1": {"mean_from_its_crystal_eV": {"r²SCAN": 4.07, "r²SCAN+rVV10": 3.98, "PBEsol": 4.8}, "mean_from_the_free_atom_eV": {"r²SCAN": -2.2, "r²SCAN+rVV10": -2.69, "PBEsol": -2.97, "HSE06": -2.0, "DD-PBE0": -2.14}, "r²SCAN_lowest_sites": {"cell 1": {"from_its_crystal_eV": 4.22, "charge_correction_in_that_eV": 0.2, "film's_bonds_changed": "none", "neighbours_Å": "O 2.18, O 2.19, O 2.31, O 2.42, Al 2.51", "guest's_Bader_charge_e": 0.52, "cell's_moment_μB": 3.0, "guest's_Hirshfeld_moment_μB": 2.49, "highest_filled_level": {"over_the_film's_valence_edge_eV": 1.66, "share_on_the_guest": 0.75}, "lowest_empty_level": {"over_the_film's_valence_edge_eV": 3.22, "share_on_the_guest": 0.75}, "atoms_within_3.6_Å_of_the_guest_xyz": "O 0.45 2.13 0.19; O -0.95 -1.04 1.68; O -1.92 -0.87 -0.93; O 1.32 -0.81 -1.86; Al 2.35 -0.82 -0.30; Al -0.96 2.25 -1.00; O 2.20 -0.71 1.53; Al -2.19 -2.00 0.78; O 2.84 0.91 -0.76; Al -1.45 -0.52 -2.70; O -2.45 1.92 0.12; Al -3.08 0.36 -0.40; O 1.63 -2.65 -0.31; O -1.67 1.27 -2.33; Mg 0.83 -1.84 2.42; Al 2.21 2.34 -0.03; Al -1.25 0.02 3.08; Mg 1.97 1.03 -2.57; Al 0.83 -2.59 -2.11; Mg -0.16 3.00 1.84; O 0.50 2.53 -2.49"}, "cell 2": {"from_its_crystal_eV": 3.92, "charge_correction_in_that_eV": 0.21, "film's_bonds_changed": "none", "neighbours_Å": "O 2.24, O 2.33, O 2.38, O 2.55", "guest's_Bader_charge_e": 0.66, "cell's_moment_μB": 3.0, "guest's_Hirshfeld_moment_μB": 2.62, "highest_filled_level": {"over_the_film's_valence_edge_eV": 2.04, "share_on_the_guest": 0.84}, "lowest_empty_level": {"over_the_film's_valence_edge_eV": 3.34, "share_on_the_guest": 0.84}, "atoms_within_3.6_Å_of_the_guest_xyz": "O 0.26 0.47 2.17; O -0.66 -0.07 -2.24; O 1.86 1.49 -0.02; O -2.45 0.70 -0.11; Al -2.11 0.86 -1.82; Mg -2.81 -1.25 0.16; Mg 2.23 0.98 1.92; Al -0.95 -0.63 2.94; O 1.95 0.08 -2.59; O -2.03 -1.66 1.93; Al -0.84 -1.83 -2.59; O 0.48 -2.69 -1.83; Al 2.74 1.18 -1.57; Al 1.26 3.17 0.00; O -2.22 -2.20 -1.44; Al -0.29 2.29 2.56; O -0.10 3.35 1.12; O -2.01 1.76 2.35; O 1.14 -3.22 1.05"}}}, "+2": {"mean_from_its_crystal_eV": {"r²SCAN": 4.17, "r²SCAN+rVV10": 4.04, "PBEsol": 4.24}, "mean_from_the_free_atom_eV": {"r²SCAN": -2.1, "r²SCAN+rVV10": -2.63, "PBEsol": -3.53, "HSE06": -2.21, "DD-PBE0": -2.4}, "r²SCAN_lowest_sites": {"cell 1": {"from_its_crystal_eV": 4.42, "charge_correction_in_that_eV": 0.85, "film's_bonds_changed": {"broken": {"Al–O": 1, "Mg–O": 1}}, "neighbours_Å": "O 2.09, O 2.10, O 2.17, O 2.22, O 2.23, Al 2.39, O 2.47", "guest's_Bader_charge_e": 0.93, "cell's_moment_μB": 0, "highest_filled_level": {"over_the_film's_valence_edge_eV": 0.78, "share_on_the_guest": 0.74}, "lowest_empty_level": {"over_the_film's_valence_edge_eV": 2.87, "share_on_the_guest": 0.67}, "atoms_within_3.6_Å_of_the_guest_xyz": "O -1.22 -0.41 1.64; O 0.80 -1.93 -0.27; O -1.97 -0.23 -0.88; O 1.81 -0.04 1.29; O 1.20 -0.16 -1.87; Al 2.34 0.05 -0.46; O 0.11 2.47 0.12; Mg 0.50 -1.30 2.42; Al -2.41 -1.46 0.74; Al 0.50 -1.99 -2.16; Al -1.72 0.08 -2.73; Al -1.23 2.88 -1.01; O 2.77 1.70 -0.90; Al -3.28 0.95 -0.46; O -1.88 1.83 -2.28; Al -1.57 0.62 3.06; Al 1.81 2.99 -0.15; O -1.97 -2.90 -0.26; O -1.14 -1.63 -2.91"}, "cell 2": {"from_its_crystal_eV": 3.93, "charge_correction_in_that_eV": 0.75, "film's_bonds_changed": {"broken": {"Mg–O": 4}, "made": {"Mg–O": 5}}, "neighbours_Å": "O 2.00, O 2.07, O 2.07, O 2.19, O 2.67, Mg 2.87", "guest's_Bader_charge_e": 1.03, "cell's_moment_μB": 2.0, "guest's_Hirshfeld_moment_μB": 1.67, "highest_filled_level": {"over_the_film's_valence_edge_eV": 1.15, "share_on_the_guest": 0.75}, "lowest_empty_level": {"over_the_film's_valence_edge_eV": 2.17, "share_on_the_guest": 0.77}, "atoms_within_3.6_Å_of_the_guest_xyz": "O 1.63 0.96 0.65; O -2.02 -0.45 -0.11; O -0.86 1.61 0.99; O 1.35 -1.56 -0.74; O -0.48 0.38 -2.60; Al -2.51 1.33 0.22; Mg -0.48 -1.99 2.01; Mg 0.74 2.81 0.49; Mg 1.34 0.42 2.63; O -0.66 -0.16 2.95; Al 2.16 -2.06 0.78; O 1.46 -1.59 2.29; Al -0.92 2.08 -2.32; O 0.43 2.95 -1.51; Al 3.31 0.66 0.25; Al 0.47 -3.28 -1.06; Al -1.51 1.47 2.81; O -2.29 2.38 -1.23; O 0.60 -3.43 0.78"}}}, "+3": {"mean_from_its_crystal_eV": {"r²SCAN": 4.7, "r²SCAN+rVV10": 4.51, "PBEsol": 4.34}, "mean_from_the_free_atom_eV": {"r²SCAN": -1.57, "r²SCAN+rVV10": -2.16, "PBEsol": -3.43, "HSE06": -1.92, "DD-PBE0": -2.18}, "r²SCAN_lowest_sites": {"cell 1": {"from_its_crystal_eV": 5.08, "charge_correction_in_that_eV": 1.43, "film's_bonds_changed": {"broken": {"Mg–O": 6}, "made": {"Mg–O": 6}}, "neighbours_Å": "O 1.99, O 2.04, O 2.10, O 2.13, O 2.20, O 2.29", "guest's_Bader_charge_e": 1.48, "cell's_moment_μB": 1.0, "guest's_Hirshfeld_moment_μB": 0.81, "highest_filled_level": {"over_the_film's_valence_edge_eV": 0.51, "share_on_the_guest": 0.7}, "lowest_empty_level": {"over_the_film's_valence_edge_eV": 1.8, "share_on_the_guest": 0.73}, "atoms_within_3.6_Å_of_the_guest_xyz": "O 0.63 0.03 1.89; O 0.25 -0.28 -2.01; O 1.29 -1.66 -0.04; O -1.27 -1.40 0.97; O 1.62 1.45 -0.33; O -1.48 1.75 0.05; Al 0.20 -1.75 2.19; Al -0.17 1.51 2.36; O -2.29 -0.70 -1.50; Mg 0.74 -2.17 -1.88; Mg 1.88 0.78 -2.18; Al -2.69 1.07 -1.19; Al -1.20 -0.13 -3.04; Al 3.00 1.19 0.86; O 0.46 2.98 1.57; Al 1.23 3.20 -0.01; Al 2.68 -1.95 0.94; O -1.91 1.08 2.71; Al -3.26 -1.28 0.02; O -1.72 1.55 -2.65"}, "cell 2": {"from_its_crystal_eV": 4.32, "charge_correction_in_that_eV": 1.2, "film's_bonds_changed": {"broken": {"Al–O": 2, "Mg–O": 12}, "made": {"Al–O": 5, "Mg–O": 11}}, "neighbours_Å": "O 2.02, O 2.04, O 2.05, O 2.08, O 2.10, O 2.13", "guest's_Bader_charge_e": 1.42, "cell's_moment_μB": 1.0, "guest's_Hirshfeld_moment_μB": 0.77, "highest_filled_level": {"over_the_film's_valence_edge_eV": 0.58, "share_on_the_guest": 0.7}, "lowest_empty_level": {"over_the_film's_valence_edge_eV": 1.74, "share_on_the_guest": 0.69}, "atoms_within_3.6_Å_of_the_guest_xyz": "O 0.00 1.21 1.61; O 0.82 -1.87 0.14; O 1.92 0.35 -0.62; O -0.10 1.84 -0.97; O -1.55 -0.80 1.16; O -0.43 -0.53 -2.01; Mg -2.18 1.61 -0.90; Al 2.15 -1.59 -1.06; Al -2.65 -1.29 -0.09; Al -0.13 1.09 -2.77; Al 1.81 2.18 -1.16; Al 1.33 0.73 2.66; Al -0.87 -1.36 2.71; Al -1.57 2.00 2.12; O -2.09 -2.55 -1.09; Al 3.45 0.46 0.37; O 0.55 -0.61 3.43; O -3.32 -0.08 -1.20; Al 0.43 -3.38 1.01; Al -1.32 -1.98 -2.65"}}}, "+4": {"mean_from_its_crystal_eV": {"r²SCAN": 6.44, "r²SCAN+rVV10": 6.21, "PBEsol": 5.73}, "mean_from_the_free_atom_eV": {"r²SCAN": 0.17, "r²SCAN+rVV10": -0.46, "PBEsol": -2.04, "HSE06": -0.27, "DD-PBE0": -0.51}, "r²SCAN_lowest_sites": {"cell 1": {"from_its_crystal_eV": 6.82, "charge_correction_in_that_eV": 2.77, "film's_bonds_changed": {"broken": {"Al–O": 1, "Mg–O": 6}, "made": {"Al–O": 1, "Mg–O": 7}}, "neighbours_Å": "O 1.96, O 1.99, O 2.02, O 2.12, O 2.18, O 2.19, O 2.36", "guest's_Bader_charge_e": 1.74, "cell's_moment_μB": 0, "highest_filled_level": {"over_the_film's_valence_edge_eV": -0.7, "share_on_the_guest": 0.62}, "lowest_empty_level": {"over_the_film's_valence_edge_eV": 0.8, "share_on_the_guest": 0.59}, "atoms_within_3.6_Å_of_the_guest_xyz": "O 0.79 0.17 1.79; O 0.58 -0.27 -1.88; O -1.18 -1.14 1.17; O 1.25 -1.70 0.16; O -1.74 -0.56 -1.18; O -1.27 1.78 0.15; O 1.80 1.50 -0.26; Al 0.38 -1.66 2.19; Al -0.01 1.62 2.40; Al -2.48 1.17 -1.12; Mg 1.02 -2.23 -1.79; Al -0.88 -0.07 -2.95; Mg 2.20 0.85 -2.07; Al -2.95 -1.20 0.25; O -1.44 1.58 -2.56; O -1.75 1.20 2.78; Al 2.79 -1.88 0.99; O -3.46 0.56 0.36; O 0.65 3.07 1.62; Al 3.21 1.25 0.89; Al 1.45 3.25 0.06"}, "cell 2": {"from_its_crystal_eV": 6.07, "charge_correction_in_that_eV": 2.46, "film's_bonds_changed": {"broken": {"Al–O": 2, "Mg–O": 13}, "made": {"Al–O": 5, "Mg–O": 11}}, "neighbours_Å": "O 1.94, O 2.00, O 2.00, O 2.03, O 2.04, O 2.06", "guest's_Bader_charge_e": 1.79, "cell's_moment_μB": 2.0, "guest's_Hirshfeld_moment_μB": 1.42, "highest_filled_level": {"over_the_film's_valence_edge_eV": -0.58, "share_on_the_guest": 0.62}, "lowest_empty_level": {"over_the_film's_valence_edge_eV": 0.27, "share_on_the_guest": 0.63}, "atoms_within_3.6_Å_of_the_guest_xyz": "O 1.83 0.42 -0.47; O -0.50 -0.50 -1.87; O 0.00 1.18 1.62; O 0.80 -1.85 0.19; O -0.18 1.82 -0.91; O -1.53 -0.77 1.15; Al 2.16 -1.70 -0.99; Mg -2.28 1.66 -0.85; Al -0.20 1.14 -2.71; Al -2.73 -1.28 -0.01; Al 1.77 2.22 -1.08; Al 1.30 0.75 2.74; Al -0.92 -1.34 2.76; Al -1.59 1.99 2.17; O -2.14 -2.54 -1.00; Al 3.43 0.48 0.46; O -3.35 -0.06 -1.12; Al -1.41 -1.98 -2.57; Al 0.40 -3.37 1.08; O 0.49 -0.58 3.49"}}}}, "run_times": ["the guest's starting places, by geometry alone, 2 runs: 11 s each on 4 vCPUs (Intel Xeon).", "relaxations with a learned potential, and not DFT, 24 runs (106 atoms): 4 to 22 s each on one shared H100.", "relaxations at each charge, in r²SCAN at the searches' cutoff, in our DFT code, 2 runs (106 atoms): 393 to 445 s each on one H100.", "relaxations at each charge, in r²SCAN at the searches' cutoff, in our DFT code, 13 runs (106 atoms): 376 to 1,701 s each on 4 vCPUs (AMD EPYC, AMD EPYC 9755).", "single points in r²SCAN, then r²SCAN+rVV10, then PBEsol, with the search for lower states, in our DFT code, 14 runs (105 to 106 atoms): 49 to 441 s each on 8 vCPUs (AMD EPYC, AMD EPYC 9755, Intel Xeon).", "single points in HSE06, then DD-PBE0, with the search for lower states, in our DFT code, 2 runs (105 atoms): 14 to 19 s each on one H200.", "relaxations of the film with the guest taken out, in r²SCAN at the searches' cutoff, in our DFT code, 4 runs (105 atoms): 172 to 375 s each on 4 vCPUs (AMD EPYC 9755).", "single points in r²SCAN, with the search for lower states, in our DFT code, 4 runs (105 atoms): 64 to 159 s each on 8 vCPUs (AMD EPYC 9755).", "single points in HSE06, then DD-PBE0, with the search for lower states, in our DFT code, 12 runs (106 atoms): 35 to 56 s each on one H100.", "the free atom in r²SCAN, in our DFT code (1 atoms): 29 s on 8 vCPUs (AMD EPYC).", "the free atom in r²SCAN+rVV10, in our DFT code (1 atoms): 34 s on 8 vCPUs (AMD EPYC).", "the free atom in PBEsol, in our DFT code (1 atoms): 9 s on 8 vCPUs (AMD EPYC).", "the free atom in HSE06, in our DFT code (1 atoms): 70 s on 8 vCPUs (AMD EPYC).", "the free atom in DD-PBE0, in our DFT code (1 atoms): 121 s on 8 vCPUs (AMD EPYC).", "the guest's own crystal, relaxed in r²SCAN, in our DFT code (2 atoms): 16 s on 8 vCPUs (AMD EPYC).", "the guest's own crystal, relaxed in r²SCAN+rVV10, in our DFT code (2 atoms): 17 s on 8 vCPUs (AMD EPYC).", "the guest's own crystal, relaxed in PBEsol, in our DFT code (2 atoms): 9 s on 8 vCPUs (AMD EPYC)."]}